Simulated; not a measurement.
{"formula": "Cs2NaScSb2", "space_group": "Ibam", "property": "relaxed structure and formation energy", "method": {"name": "r²SCAN+rVV10", "program": "dft"}, "notes": ["A learned potential took the relaxation's first steps, and DFT finished it. No distortion of lower symmetry was looked for, except any that an order of spins or orbitals brings, so the crystal may be unstable against one.", "The values with spin–orbit coupling rest on a further run, with no atom moved. All the others leave it out.", "The hull is built from a list of measured and predicted phases of these elements, in the same method. Most of those were relaxed by a learned potential and then loosely by DFT, which in a few left the potential's cell as it was.", "In our tests the cohesive energies of 22 transition metals missed by 0.4 eV per atom on average, and a compound carries its elements' errors in proportion.", "The formation energy is relative to bcc Cs, bcc Na, hcp Sc (ferromagnetic in r²SCAN+rVV10, unlike the real metal; the moments lower that metal by about 40 meV per Sc atom) and rhombohedral Sb.", "Our list of phases has no other structure of this formula, so none was compared.", "The gap in r²SCAN+rVV10 is typically 20 to 30% too narrow, by our tests."], "values": {"formation_energy_eV_per_atom": -0.852, "energy_above_hull_meV_per_atom": 0, "cohesive_energy_eV_per_atom": 2.93, "band_gap_eV": 1.31, "gap_is_direct": false, "least_direct_gap_eV": 1.38, "density_g_per_cm3": 4.13, "volume_Å3_per_atom": 38.7, "magnetic_order": "none", "formation_energy_with_spin_orbit_eV_per_atom": -0.853, "band_gap_with_spin_orbit_eV": 1.29, "least_direct_gap_with_spin_orbit_eV": 1.37, "dimensions_of_bonding": 3, "is_polar": false, "nearest_neighbours_Å": {"Sc–Sb": 2.88, "Na–Sb": 3.19, "Cs–Na": 3.92}, "neighbours": {"Cs": "2 Na at 3.92 Å, 5 Sb at 3.96 to 4.02 Å, 2 Sc at 4.14 Å and 4 Cs (2 at 4.41 and 2 at 4.44 Å) [1 more Sb at 4.66 Å]", "Na": "4 Sb at 3.19 Å, 2 Na at 3.65 Å, 2 Sc at 3.71 Å and 4 Cs at 3.92 Å", "Sc": "4 Sb at 2.88 Å, 2 Sc at 3.65 Å, 2 Na at 3.71 Å and 4 Cs at 4.14 Å", "Sb": "2 Sc at 2.88 Å (78° apart), 2 Na at 3.19 Å and 5 Cs at 3.96 to 4.02 Å [1 more Cs at 4.66 Å]"}, "lowest_mixture_of_other_formulas": [{"formula": "Cs3ScSb2", "space_group": "Ibam", "share_of_atoms": 0.667, "formation_energy_eV_per_atom": -0.788, "structure_is_by_analogy": true}, {"formula": "Na3Sb", "space_group": "P6_3/mmc", "share_of_atoms": 0.222, "formation_energy_eV_per_atom": -0.56, "structure_is_from": "the Materials Project"}, {"formula": "ScSb", "space_group": "Fm-3m", "share_of_atoms": 0.111, "formation_energy_eV_per_atom": -1.13, "structure_is_from": "the Materials Project"}], "energy_above_that_mixture_meV_per_atom": -77}, "structure": {"cell": {"a": 7.416, "b": 17.178, "c": 7.292}, "sites": [["Cs", "8j", 0.2182, 0.1788, 0], ["Na", "4a", 0, 0, 0.25], ["Sc", "4b", 0.5, 0, 0.25], ["Sb", "8j", 0.2156, 0.4092, 0]], "relaxed_in": "r²SCAN+rVV10", "before_relaxation": {"source": "a calculated one from the Alexandria database", "space_group": "Ibam", "cell": {"a": 7.515, "b": 17.481, "c": 7.376}, "sites": [["Cs", "8j", 0.2208, 0.1762, 0], ["Na", "4a", 0, 0, 0.25], ["Sc", "4b", 0.5, 0, 0.25], ["Sb", "8j", 0.2136, 0.4098, 0]]}}, "notes_on_the_results": {"notes": ["The relaxed crystal is itself among the listed phases, one from Alexandria.", "No moments survive from a start with parallel spins.", "The band gap is indirect, from a point near k = (0.5, 0, 0) to Γ. The least direct gap lies at a point near k = (0.5, 0, 0). Here k is in the reciprocal axes of the conventional cell."], "on_the_method": {"known_error": "On compounds with a large volume per atom in our tests, it missed measured formation enthalpies by 0.06 eV per atom and volumes by 1.7% on average. Its competing phases and elements may have used any of our builds. Put on one zero, their energies agreed within 0.13 meV per atom in nine of ten, but about one magnetic run in fifty ended in another state."}}, "run_times": {"relaxation_and_ground_state": ["The learned potential PET-MAD, first guess at the structure, which DFT may not use (12 atoms): 14 s on 4 vCPUs (AMD EPYC).", "r²SCAN+rVV10 single point, 2 runs (12 atoms): 5 s (16 k-points) and 14 s (24 k-points, spin-polarised) on 4 vCPUs (AMD EPYC).", "r²SCAN+rVV10 relaxation, 2 runs (12 atoms): 8 s (24 k-points, 6 steps) and 8 s (75 k-points, 2 steps) on 16 vCPUs (Intel Xeon).", "r²SCAN+rVV10 single point with band energies, 2 runs (12 atoms, 24 k-points): 9 s (bands at 33 k-points) and 13 s (bands at 46 k-points) on 16 vCPUs (Intel Xeon).", "r²SCAN+rVV10 single point with band energies (12 atoms, 24 k-points, bands at 17 k-points): 10 s on 4 vCPUs (AMD EPYC).", "r²SCAN+rVV10+SOC single point with band energies (12 atoms, 16 k-points, bands at 11 k-points): 14 s on 16 vCPUs (Intel Xeon).", "Together these used 17 vCPU-minutes."]}}